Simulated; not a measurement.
{"property": "formation energy and charge levels of a defect in a 2D semiconductor or insulator", "host": "monolayer SnSe₂ (1T)", "formula": "SnSe2", "defect": "an adatom of Au", "symbol": "Au_ad", "series": ["Adatoms on monolayer SnSe₂, with what is put in changing", "Monolayers with Au as an adatom, with the host changing"], "method": "Plane-wave PAW DFT in our DFT code, on a free-standing monolayer that repeats only in its plane, with no symmetry and no vibrations. r²SCAN+rVV10 made 88 rough relaxations in a cell of 36 sites at one k-point, from different sites, remade bonds, random moves and net spins, and from the lowest neutral shapes among 120 relaxations in the learned potential PET-MAD and in another. r²SCAN+rVV10 relaxed the lowest few at each charge in the main cell of 108 sites at Γ, and HSE06, which has no dispersion here, relaxed the lowest few of those, and each charge's shape at the next. r²SCAN+rVV10 also tried HSE06's lowest. rev-vdW-DF2 relaxed only r²SCAN+rVV10's lowest, or failing that HSE06's. Each of these three functionals has its own lattice, which is held. Forces were brought under 0.025 eV/Å. The charges from −2 to +2 were tried. The screened hybrid is a single point on HSE06's structure. It is r²SCAN with a share of exact exchange that follows the sheet's calculated screening, from 10% at short range to 100% at long range. Spin–orbit coupling is only in the values that name it, which are single points with any moment along the normal. Each listed charge's lowest state in the main cell was tested by our DFT code's search for lower electronic states. A charged cell is corrected to a lone defect by our own form of the dielectric-slab correction (after Komsa and others, Phys. Rev. X 4, 031044), with r²SCAN+rVV10's static polarisabilities and the far atoms' potentials.", "lab_check_and_known_error": "This kind missed its lab check for levels, sites and ionisation energies, and passed it for the type of doping. The levels were measured by tunnelling in Mo and W dichalcogenides on substrates, while these sheets are free, and are themselves uncertain by 0.1 to 0.35 eV. With spin–orbit shifts added, HSE06's one-electron levels missed 21 measured depths by 0.30 eV on average (14% of the gap, against a mark of 10%), mostly by being shallower, and ordered 87% of clearly different pairs rightly. Its charge transition levels missed 12 by 0.29 eV (15%), the screened hybrid's by 0.27 (14%), and both ordered only 55% rightly. HSE06 had the measured type of doping in 24 of 26 cases, and the site, shape or spin in 10 of 14, some of them measured on thicker crystals, and two hosts' ionisation energies missed by 3% on average. Before doubtful measurements were set aside those were 25 of 29, 10 of 15 and, for three hosts, 6%. No formation energy was checked against a measurement. In r²SCAN+rVV10, and mostly in Mo and W dichalcogenides, a cell about twice as large moved formation energies and levels by 0.02 eV on average (under 1% of the mean energy or gap), though a shallow carrier's can move by 0.2. In that functional VASP repeated 49 formation energies to 0.02 eV on average (0.7% of their mean size), and 99 levels to under 0.01 eV (0.3% of the gap). In 59 cases from across this kind, a search with three times the starts found an HSE06 state that was over 0.1 eV lower (4% of a typical gap) at 10 of 195 charges, by up to 0.85 eV, though at none in a Mo or W dichalcogenide.", "definitions": "A defect counts as named while its guests stay near their sites and no other atom leaves its own by most of a bond. Other defects of the same atoms, such as swaps, weren't searched in full. Charge transition levels are thermodynamic, between the lowest shapes and spins found at each charge, and include the weakly screened energy of charging a sheet in vacuum. Of the band gaps, only the screened hybrid's and G₀W₀'s have that energy too, so a level just beyond another method's edge (a negative depth) can be inside a free sheet's gap. The screened hybrid's depths can be a few tenths of an eV too large, as its gap is mostly wider than G₀W₀'s and lacks spin–orbit coupling. A substrate or a dielectric would narrow the gap, and make donors and acceptors shallower. A carrier spreads over the cell if its mean weight on the outer half of the atoms is over 60% of that on all. A charge that is only such a carrier isn't counted, and a method that doesn't hold a charge has no value for its levels. A defect that is positive at mid-gap acts as a donor, and one that is negative as an acceptor, while a neutral one may still be a deep trap. There two charges are given where a level lies within 0.1 eV, and a neutral defect's spread carrier counts as given up. The screening length is 2π times the in-plane polarisability. One-electron levels are Kohn–Sham eigenvalues above that method's valence band, aligned by the far atoms with no charge correction. They're among the ten bands on either side of the last filled one, less those that spread over the cell. Without spin or spin–orbit coupling each holds two electrons. HSE06's solid reservoirs have r²SCAN+rVV10's cells, which are scaled to its own minimum unless they hold layers, chains or molecules. In a limit that is rich in one of the host's elements, the monolayer sets the other's, and no further compound is considered. A method in which the monolayer is unstable against its elements has no such limits. Heights count from the bent sheet, and nearest atoms are in Å from the defect's middle, with z along the normal. Moments are Hirshfeld's. A small v is a vacancy.", "notes": ["In HSE06 the level to the charge +2 lies well inside the valence band, and isn't listed.", "At the charge -2, r²SCAN+rVV10 didn't hold a further electron at the defect."], "host_values": {"lattice_constants_Å": {"HSE06": [3.823], "r²SCAN+rVV10": [3.815], "rev-vdW-DF2": [3.848]}, "bonds_in_HSE06_Å": {"Sn–Se": [2.7]}, "band_gap_eV": {"HSE06": 1.52, "screened hybrid": 2.36, "r²SCAN+rVV10": 1.1, "rev-vdW-DF2": 0.71, "r²SCAN+rVV10 with spin–orbit coupling": 1.08, "G₀W₀ from r²SCAN, on HSE06's structure": 2.19}, "valence_band_from_the_vacuum_eV": {"HSE06": -6.58, "screened hybrid": -7.05, "r²SCAN+rVV10": -6.34, "rev-vdW-DF2": -6.17, "r²SCAN+rVV10 with spin–orbit coupling": -6.29}, "static_screening_length_in_r²SCAN+rVV10_Å": 57.8, "carriers_trapped_by_the_perfect_sheet": {"about": "In the same cells and methods, the sheet with no defect was searched for a pair of holes or of electrons that traps itself, from joined atoms and broken bonds, and in HSE06 for a single carrier, from a few distortions. A positive depth means that they are lower trapped than in the band, and a negative one that the state is metastable. No barrier to trapping was calculated, and none of this was checked against a measurement.", "states": [{"carriers": "two holes", "structure_in_HSE06": "Of the host's atoms, these have drawn together: Se–Se from 3.82 to 2.39 Å. Of the host's atoms, these have drawn apart: Se–Sn from 2.70 to 3.85 Å (×2). The sheet bends by 0.2 Å across the cell.", "transition": "(+2/0)", "above_the_valence_band_eV": {"HSE06": -0.08, "screened hybrid": 0.24, "r²SCAN+rVV10": -0.44}}]}, "formation_energy_eV_per_formula_unit": {"HSE06": -1.22, "r²SCAN+rVV10": -1.11, "rev-vdW-DF2": -0.81}}, "formation_energy_when_neutral_eV": {"caution": "Some of these results are doubtful; see the notes after them.", "from fcc Au": {"HSE06": 1.04, "r²SCAN+rVV10": 1.23, "rev-vdW-DF2": 0.8}, "notes_on_the_results": {"caution": ["At the charge 0 the adatom has sunk in and pushed the atom under it towards the other face, nearly as a split interstitial, so this isn't a plain adatom's value."]}}, "energy_released_as_the_free_neutral_atom_joins_the_sheet_eV": {"HSE06": 1.88, "r²SCAN+rVV10": 2.59, "rev-vdW-DF2": 2.57}, "charge_with_the_Fermi_level_at_mid_gap": {"HSE06": "+1", "screened hybrid": "+1", "r²SCAN+rVV10": "+1", "rev-vdW-DF2": "+1 or 0"}, "charges_stable_within_the_gap": {"HSE06": [1, 0], "screened hybrid": [1, 0, -1]}, "charge_transition_levels": [{"transition": "(+1/0)", "caution": "Some of these results are doubtful; see the notes after them.", "from_the_vacuum_eV": {"HSE06": -5.5, "screened hybrid": -5.57, "r²SCAN+rVV10": -5.62, "rev-vdW-DF2": -5.79, "r²SCAN+rVV10 with spin–orbit coupling": -5.65}, "above_the_valence_band_eV": {"HSE06": 1.07, "screened hybrid": 1.48, "r²SCAN+rVV10": 0.71, "rev-vdW-DF2": 0.39, "r²SCAN+rVV10 with spin–orbit coupling": 0.64}, "below_the_conduction_band_eV": {"HSE06": 0.45, "screened hybrid": 0.88, "r²SCAN+rVV10": 0.39, "rev-vdW-DF2": 0.33, "r²SCAN+rVV10 with spin–orbit coupling": 0.43}, "notes_on_the_results": {"caution": ["At the charges +1 and 0 the adatom has sunk in and pushed the atom under it towards the other face, nearly as a split interstitial, so this isn't a plain adatom's value."]}}, {"transition": "(0/-1)", "caution": "Some of these results are doubtful; see the notes after them.", "from_the_vacuum_eV": {"HSE06": -5.01, "screened hybrid": -5.01, "r²SCAN+rVV10": -5.15, "rev-vdW-DF2": -5.37, "r²SCAN+rVV10 with spin–orbit coupling": -5.13}, "above_the_valence_band_eV": {"HSE06": 1.56, "screened hybrid": 2.03, "r²SCAN+rVV10": 1.19, "rev-vdW-DF2": 0.81, "r²SCAN+rVV10 with spin–orbit coupling": 1.17}, "below_the_conduction_band_eV": {"HSE06": -0.04, "screened hybrid": 0.33, "r²SCAN+rVV10": -0.08, "rev-vdW-DF2": -0.09, "r²SCAN+rVV10 with spin–orbit coupling": -0.09}, "notes_on_the_results": {"caution": ["The defect overlaps its images, so this value depends on the cell's size. In r²SCAN+rVV10 it moves by +0.21 eV from Γ to the zone's boundary. At the charges 0 and -1 the adatom has sunk in and pushed the atom under it towards the other face, nearly as a split interstitial, so this isn't a plain adatom's value."]}}], "agreement_of_the_methods": "HSE06, r²SCAN+rVV10 and rev-vdW-DF2 agree on the sign of the formation energy from the elements, and span 0.43 eV, or 35% of the largest. HSE06, screened hybrid, r²SCAN+rVV10 and rev-vdW-DF2 agree on its charge at mid-gap, though a level lies close to there. From the vacuum, the 4 functionals' (+1/0) levels span 0.29 eV, or 19% of HSE06's gap. From the vacuum, the 4 functionals' (0/-1) levels span 0.36 eV, or 24% of HSE06's gap.", "states": [{"charge": 1, "method": "HSE06", "net_spin_μB": 0, "structure": "One Au lies 0.43 Å beyond the sheet's outer plane of atoms, with 3 Se at 2.42 (×2) and 3.03 Å and 1 Sn at 2.76 Å. Of the host's atoms, these have drawn apart: Se–Sn from 2.70 to 3.75 Å (×2). The sheet bends by 0.2 Å across the cell.", "Bader_charges_e": ["Au -0.06"], "one_electron_levels_in_the_gap_eV": {"HSE06": [], "r²SCAN+rVV10 with spin–orbit coupling": []}, "charge_correction_eV": 0.57, "nearest_atoms": ["Au 0.00 0.00 2.07", "Se -0.77 2.29 1.98", "Se 1.59 -1.81 1.98", "Sn -0.89 -0.52 -0.50", "Se -2.55 -1.47 1.35", "Se 1.24 0.71 -1.26", "Se 3.16 1.83 1.81", "Sn 3.22 -0.44 0.34", "Sn 1.23 3.00 0.34"], "next_states_found": [{"higher_by_eV": {"HSE06": 0.14}, "net_spin_μB": 0, "structure": "One Au lies 0.13 Å beyond the sheet's outer plane of atoms, in line with a site of Sn along the normal, with 3 Se at 2.49 Å and 1 Sn at 2.63 Å. Of the host's atoms, these have drawn apart: Se–Sn from 2.70 to 3.66 Å (×2) and Se–Sn from 2.70 to 3.68 Å."}]}, {"charge": 0, "method": "HSE06", "net_spin_μB": 1, "structure": "One Au lies 0.20 Å beyond the sheet's outer plane of atoms, in line with a site of Sn along the normal, with 3 Se at 2.51 Å and 1 Sn at 2.62 Å. Of the host's atoms, these have drawn apart: Se–Sn from 2.70 to 3.63 Å and Se–Sn from 2.70 to 3.64 Å (×2).", "largest_moments_μB": ["Sn 0.15", "Au 0.14", "Se 0.08", "Se 0.08", "Se 0.08"], "Bader_charges_e": ["Au -0.11"], "one_electron_levels_in_the_gap_eV": {"HSE06": ["0.13 (×2): up, filled, 83% on Se, 9% on Au, 8% on Sn", "1.04: up, filled, 58% on Se, 29% on Sn, 12% on Au", "0.15 (×2): down, filled, 82% on Se, 9% on Au, 8% on Sn"], "r²SCAN+rVV10 with spin–orbit coupling": ["0.11 (×4): filled", "0.81: filled", "0.94: empty"]}, "nearest_atoms": ["Au 0.00 0.00 1.72", "Se 0.00 2.51 1.73", "Se -2.18 -1.26 1.73", "Se 2.18 -1.26 1.71", "Sn 0.00 0.00 -0.90", "Se -2.12 1.23 -1.68"], "next_states_found": [{"higher_by_eV": {"HSE06": 0.02}, "net_spin_μB": 1, "structure": "One Au lies 0.45 Å beyond the sheet's outer plane of atoms, with 2 Se at 2.42 Å and 1 Sn at 2.70 Å. Of the host's atoms, these have drawn apart: Se–Sn from 2.70 to 3.67 Å (×2). The sheet bends by 0.2 Å across the cell."}]}, {"charge": -1, "method": "HSE06", "net_spin_μB": 0, "structure": "One Au lies 0.22 Å beyond the sheet's outer plane of atoms, in line with a site of Sn along the normal, with 3 Se at 2.52 Å and 1 Sn at 2.63 Å. Of the host's atoms, these have drawn apart: Se–Sn from 2.70 to 3.64 Å (×3).", "Bader_charges_e": ["Au -0.12"], "one_electron_levels_in_the_gap_eV": {"HSE06": ["0.19 (×2): filled, 81% on Se, 10% on Au, 8% on Sn", "1.15: filled, 60% on Se, 30% on Sn, 10% on Au"], "r²SCAN+rVV10 with spin–orbit coupling": ["0.14 (×4): filled", "0.85 (×2): filled"]}, "charge_correction_eV": 0.5, "nearest_atoms": ["Au 0.00 0.00 1.73", "Se 2.18 -1.26 1.74", "Se 0.00 2.52 1.73", "Se -2.19 -1.26 1.73", "Sn 0.00 0.00 -0.89"], "next_states_found": [{"higher_by_eV": {"HSE06": 0.04}, "net_spin_μB": 0, "structure": "One Au lies 0.46 Å beyond the sheet's outer plane of atoms, with 2 Se at 2.42 Å and 1 Sn at 2.69 Å. Of the host's atoms, these have drawn apart: Se–Sn from 2.70 to 3.65 Å and Se–Sn from 2.70 to 3.66 Å. The sheet bends by 0.2 Å across the cell."}]}], "lowest_neutral_shapes_of_the_search": [{"method": "r²SCAN+rVV10, roughly, in the small cell", "above_the_lowest_eV": 0.0, "net_spin_μB": 1, "structure": "One Au lies 0.18 Å beyond the sheet's outer plane of atoms, in line with a site of Sn along the normal, with 3 Se at 2.49 and 2.51 (×2) Å and 1 Sn at 2.62 Å. Of the host's atoms, these have drawn apart: Se–Sn from 2.71 to 3.65 Å (×2) and Se–Sn from 2.71 to 3.69 Å."}, {"method": "r²SCAN+rVV10, roughly, in the small cell", "above_the_lowest_eV": 0.04, "net_spin_μB": 1, "structure": "One Au lies 0.45 Å beyond the sheet's outer plane of atoms, with 2 Se at 2.40 Å and 1 Sn at 2.68 Å. Of the host's atoms, these have drawn apart: Se–Sn from 2.71 to 3.64 Å (×2)."}, {"method": "r²SCAN+rVV10, roughly, in the small cell", "above_the_lowest_eV": 0.62, "net_spin_μB": 1, "structure": "One Au lies 1.39 Å beyond the sheet's outer plane of atoms, in line with a site of Se on the sheet's far side along the normal, with 3 Se at 2.57 and 2.61 (×2) Å."}], "run_times": ["r²SCAN+rVV10 single point in our DFT code (36 atoms): 18 s on 4 vCPUs (AMD EPYC).", "r²SCAN+rVV10 rough relaxations of the search, up to eight in turn, in our DFT code, 15 runs (37 atoms): 132 to 2,501 s each on 4 vCPUs (AMD EPYC, Intel Xeon).", "relaxations with a learned potential, and not DFT (37 atoms): 7 s on one shared H100.", "relaxations with the learned potential PET-MAD, and not DFT (37 atoms): 49 s on 16 vCPUs (Intel Xeon).", "r²SCAN+rVV10 single point in our DFT code, 6 runs (108 to 109 atoms): 45 to 339 s each on 16 vCPUs (AMD EPYC, Intel Xeon).", "r²SCAN+rVV10 relaxation in our DFT code, 12 runs (109 atoms): 138 to 266 s each on 16 vCPUs (AMD EPYC).", "HSE06 single point in our DFT code (108 atoms): 14 s on one H200.", "HSE06 relaxation in our DFT code, 5 runs (109 atoms): 233 to 1,771 s each on 16 vCPUs (AMD EPYC, Intel Xeon).", "HSE06 relaxation in our DFT code, 7 runs (109 atoms): 14 to 31 s each on one H200.", "HSE06 search for a lower electronic state in our DFT code, 3 runs (109 atoms): 45 to 54 s each on one H100.", "r²SCAN+rVV10 search for a lower electronic state in our DFT code, 6 runs (109 atoms): 275 to 783 s each on 16 vCPUs (AMD EPYC, AMD EPYC 9R45, Intel Xeon).", "screened hybrid single point in our DFT code (108 atoms): 36 s on one H200.", "screened hybrid single point with a search for a lower electronic state in our DFT code, 2 runs (109 atoms): 57 to 129 s each on one H100.", "rev-vdW-DF2 single point in our DFT code (108 atoms): 47 s on 16 vCPUs (AMD EPYC).", "rev-vdW-DF2 relaxation with a search for a lower electronic state in our DFT code, 4 runs (109 atoms): 105 to 515 s each on 16 vCPUs (AMD EPYC, Intel Xeon).", "r²SCAN+rVV10 spin–orbit single point in our DFT code (108 atoms): 14 s on one H200.", "r²SCAN+rVV10 spin–orbit single point with a search for a lower electronic state in our DFT code (109 atoms): 40 s on one H100.", "r²SCAN+rVV10 spin–orbit single point with a search for a lower electronic state in our DFT code, 3 runs (109 atoms): 20 to 32 s each on one H200.", "HSE06 search for a lower electronic state in our DFT code, 2 runs (109 atoms): 40 to 47 s each on one H200.", "HSE06 search for a lower electronic state in our DFT code, in which at least one calculation stopped for want of memory, 2 runs (109 atoms): 1,101 to 1,398 s each on 16 vCPUs (AMD EPYC, Intel Xeon).", "HSE06 search for a lower electronic state in our DFT code, 2 runs (109 atoms): 707 to 2,323 s each on 60 vCPUs (AMD EPYC).", "screened hybrid single point with a search for a lower electronic state in our DFT code, 2 runs (109 atoms): 63 to 117 s each on one H200."]}